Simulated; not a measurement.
{"material": "amorphous Ge₀.₉Ga₀.₁O₁.₉₅ on 4H-SiC", "family": "amorphous insulators on GaN and silicon carbide", "design": {"channel": "4H-SiC", "host": "Ge", "guest": "Ga", "share": 0.1, "nitrogen": 0}, "what": "band alignment of amorphous Ge₀.₉Ga₀.₁O₁.₉₅ on 4H-SiC(0001)", "method": "The line-up is the mean of 10 stacks in r²SCAN, and the insulator's edges are the median of 6 vibrating cells in dielectric-dependent PBE0. All were quenched with the learned potential PET-MAD. The channel's edges are HSE06's, with spin–orbit coupling. The code is our DFT code, but for the channel's lattice and spin–orbit shift and the permittivity, which are VASP's. The interfaces are abrupt, with no interlayer. A stack has a gap if r²SCAN gives it over 0.3 eV at its one k-point. The others are averaged in, and the barriers are unsound if they are the majority. The optical permittivity is from r²SCAN in VASP.", "check_against_measurements": {"summary": "Barriers for holes were compared with 18 photoemission values from three groups, mostly of simple oxides on GaN. A change of insulator within one group's values was 0.63 eV off, against 1.03 eV for predicting no change, but among the metal oxides alone it was hardly better than predicting no change. Barriers for electrons failed the same check (1.6 eV off, no better than no change), and oxynitrides, the interface's own dipole and the other properties are unchecked.", "properties": {"barrier for holes": {"bar": "missed, with an error in a change of 0.63 eV, where 0.5 was allowed and predicting no change gives 1.03", "least_change_taken_as_resolved": "0.65 eV"}}, "failed": {"barrier for electrons": "an error in a change of 1.63 eV, against a bar of 0.50 and 1.60 for predicting no change"}}, "known_limit": "Against 12 measured cases on GaN and SiC, ten of this method's conduction edges were within about 0.8 eV, as often high as low. MgO's was about 3 eV too low, and that of an oxide of Al and Ti 1.5 eV too high. So a change in the barrier for electrons between insulators was no better than predicting none.", "caveats": ["By our own rule, a cell is partly crystallised if its cations' strongest Bragg peak is over half a perfect crystal's. Glassy ones have 0.15 to 0.4 of it, and some lie between.", "The hybrid's gaps of these glasses can miss those of real films by about 2 eV either way. Silica's is 9.9 eV against a measured 8.9 (Afanas'ev and Stesmans, 2000), and MgO's barriers on GaN are 2.3 eV for holes and 0.1 for electrons, against a measured 1.2 and 2.8 (Supardan and colleagues, 2019)."], "percent_of_stacks_with_a_gap": 100.0, "channel_gap_ev": 3.137, "values": {"electron_barrier_ev": -0.122, "hole_barrier_ev": 3.612, "insulator_gap_ev": 6.627, "density_g_cm3": 3.535, "optical_permittivity": 2.541}, "standard_errors_of_sampling": {"electron_barrier_ev": 0.172, "hole_barrier_ev": 0.182, "insulator_gap_ev": 0.106, "density_g_cm3": 0.039, "optical_permittivity": 0.021}, "partly_crystallised_but_counted_with_the_rest": {"stacks": "0 of 10", "cells_of_the_glass": "0 of 6"}, "definitions": "The barrier for holes is the channel's valence edge less the insulator's, and that for electrons is the insulator's conduction edge less the channel's. By our own rule, the glass's valence edge passes over one filled level for every 20 anions, which in oxides usually puts it 0.2 to 0.7 eV under the highest, and with nitrogen can put it further. Its conduction edge passes over up to as many empty levels that are spread over fewer than ten atoms.", "run_times": ["r²SCAN and HSE06 on the channel's crystal in our DFT code (8 atoms): 8 s on 16 vCPUs (Intel Xeon).", "melt, quench and vibrations of the glass with PET-MAD, 6 runs (115 atoms): 2,161 to 2,364 s each on 4 vCPUs (AMD EPYC).", "r²SCAN relaxation of the glass in our DFT code, 6 runs (115 atoms): 174 to 769 s each on 16 vCPUs (AMD EPYC, Intel Xeon).", "levels of the glass in our DFT code, once with HSE06 and twice with dielectric-dependent PBE0, 6 runs (115 atoms): 509 to 985 s each on 16 vCPUs (AMD EPYC, Intel Xeon).", "melt and quench of the insulator on the channel with PET-MAD, 10 runs (289 atoms): 1,034 to 2,108 s each on 16 vCPUs (AMD EPYC, Intel Xeon).", "r²SCAN relaxation of the stack in our DFT code, 10 runs (385 atoms): 196 to 466 s each on 16 vCPUs (AMD EPYC, Intel Xeon)."]}